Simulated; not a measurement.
{"formula": "CsKSiO3", "space_group": "P-1", "property": "orbital make-up of the electronic states", "method": {"name": "r²SCAN, with Löwdin's projections of the states", "program": "our DFT code", "known_error": "In our tests on 61 crystals, our DFT code and VASP agreed within 0.05 eV on a centre and 1 point on a share nine times in ten, but another choice of orbitals often changes a share by 10 to 60% of itself, and typically moves a centre by 0.1 eV, or by 0.3 for an early metal's d and 0.7 for a metal's p."}, "notes": ["Our DFT code projects the states on free atoms' orbitals, made orthogonal by Löwdin's method, and our own script averages over energy, so counts and shares are approximate.", "A shell's centre is the mean energy of the middle 80% of its filled states, over all its element's atoms, and its marks are the means around their 10% and 90% points. Its count includes its share of the bonds, so a formally empty shell has one too.", "What a shell has below the lowest energy that is counted, as in the 2s bands of N, O and F, is left out, so its count can be short.", "Energies are from the valence-band top, and states are counted down to −12 eV, or −17 for Cs 5p and K 3p. A shell may have gaps between its marks, so its centre is a mean and needn't be a level. Weight in a distant band can pull a mark far out, and the centre too.", "The shares of the highest filled and the lowest empty state are means over any states that are degenerate with them. Those within 0.3 eV can differ, since a flatter band nearby can outweigh that state.", "The empty d shell of Cs isn't projected on, so the other atoms' shares take in part of that weight.", "These states are calculated without spin–orbit coupling, which would split Cs 5p.", "The remaining notes are on the crystal's structure and ground state.", "The gap in r²SCAN is typically 20 to 30% too narrow, by our tests."], "caution": "Some of these results are doubtful; see the notes after them.", "values": {"filled_shells": {"Cs 5p": {"electrons_per_atom": 5.9, "centre_eV": -6.95, "lower_mark_eV": -7.3, "upper_mark_eV": -6.0}, "K 3p": {"electrons_per_atom": 6.0, "centre_eV": -11.99, "lower_mark_eV": -12.1, "upper_mark_eV": -11.9}, "Si 3p": {"electrons_per_atom": 0.9, "centre_eV": -3.51, "lower_mark_eV": -5.8, "upper_mark_eV": -1.3}, "O 2p": {"electrons_per_atom": 5.2, "centre_eV": -1.98, "lower_mark_eV": -5.2, "upper_mark_eV": -0.3}}, "shares_within_0.3_eV_of_the_valence_band_top_percent": {"O 2p": 96, "the rest": 3}, "shares_within_0.3_eV_of_the_conduction_band_bottom_percent": {"O 2p": 2, "the rest": 98}, "shares_of_the_highest_filled_state_percent": {"O 2p": 96, "the rest": 4}, "shares_of_the_lowest_empty_state_percent": {"O 2p": 1, "the rest": 99}}, "structure": {"cell": {"a": 6.174, "b": 6.412, "c": 6.847, "alpha": 78.12, "beta": 69.4, "gamma": 62.77}, "sites": [["Cs", "2i", 0.2017, 0.4059, 0.2069], ["K", "2i", 0.4489, 0.7827, 0.3474], ["Si", "2i", 0.1285, 0.9387, 0.8202], ["O", "2i", 0.1678, 0.1236, 0.6326], ["O", "2i", 0.186, 0.9776, 0.0355], ["O", "2i", 0.2686, 0.6698, 0.7629]], "relaxed_in": "r²SCAN", "starting_structure": "a calculated one from the Open Quantum Materials Database"}, "ground_state": {"method": "r²SCAN", "program": "our DFT code", "energy_above_hull_meV_per_atom": 28, "magnetic_order": "none"}, "notes_on_the_results": {"notes": ["The highest energy at which Cs 5p holds most of the states is −6.54 eV, and the next band begins 0.25 eV above that. The highest energy at which K 3p holds most of the states is −11.89 eV, and the next band begins 4.50 eV above that.", "The rest of the states lies in shells that aren't named, such as most elements' outer s, or in no orbital, as between the atoms. At the conduction-band bottom it is so large that the named shells are a poor description. Most metals' empty p shells aren't projected on, so their neighbours' counts and shares take in part of that weight."]}, "run_times": {"this_property": ["Our DFT code, r²SCAN single point with density of states (12 atoms, 100 k-points, 990-point k-mesh for the density of states): 50 s on 16 vCPUs (Intel Xeon)."]}}